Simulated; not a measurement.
{"formula": "C16H20CoN14S2", "space_group": "P-1", "property": "orbital make-up of the electronic states", "method": {"name": "r²SCAN+rVV10, with Löwdin's projections of the states", "program": "our DFT code", "known_error": "In our tests on 61 crystals, our DFT code and VASP agreed within 0.05 eV on a centre and 1 point on a share nine times in ten, but another choice of orbitals often changes a share by 10 to 60% of itself, and typically moves a centre by 0.1 eV, or by 0.3 for an early metal's d and 0.7 for a metal's p."}, "notes": ["Our DFT code projects the states on free atoms' orbitals, made orthogonal by Löwdin's method, and our own script averages over energy, so counts and shares are approximate.", "A shell's centre is the mean energy of the middle 80% of its filled states, over all its element's atoms, and its marks are the means around their 10% and 90% points. Its count includes its share of the bonds, so a formally empty shell has one too.", "Energies are from the valence-band top, and states are counted down to −12 eV. A shell may have gaps between its marks, so its centre is a mean and needn't be a level. Weight in a distant band can pull a mark far out, and the centre too.", "The shares of the highest filled and the lowest empty state are means over any states that are degenerate with them. Those within 0.3 eV can differ, since a flatter band nearby can outweigh that state.", "The rest of the states lies in shells that aren't named, such as most elements' outer s, or in no orbital, as between the atoms. Most metals' empty p shells aren't projected on, so their neighbours' counts and shares take in part of that weight.", "The remaining notes are on the crystal's structure and ground state.", "Without a U, the gap in r²SCAN+rVV10 of a compound with moments on an open d shell can be several times too narrow.", "r²SCAN+rVV10 can choose the wrong magnetic order, or give one to a crystal that really has none."], "caution": "Some of these results are doubtful; see the notes after them.", "values": {"filled_shells": {"Co 3d": {"electrons_per_atom": 7.2, "centre_eV": -1.94, "lower_mark_eV": -5.3, "upper_mark_eV": -0.1}, "C 2p": {"electrons_per_atom": 2.5, "centre_eV": -6.2, "lower_mark_eV": -9.9, "upper_mark_eV": -2.8}, "N 2p": {"electrons_per_atom": 3.1, "centre_eV": -5.05, "lower_mark_eV": -9.3, "upper_mark_eV": -2.3}, "H 1s": {"electrons_per_atom": 0.6, "centre_eV": -6.87, "lower_mark_eV": -10.4, "upper_mark_eV": -4.4}, "S 3p": {"electrons_per_atom": 4.4, "centre_eV": -2.41, "lower_mark_eV": -6.3, "upper_mark_eV": -0.8}}, "shares_within_0.3_eV_of_the_valence_band_top_percent": {"Co 3d": 79, "S 3p": 11, "N 2p": 5, "C 2p": 4, "the rest": 1}, "shares_within_0.3_eV_of_the_conduction_band_bottom_percent": {"Co 3d": 85, "C 2p": 8, "S 3p": 3, "N 2p": 2, "the rest": 2}, "shares_of_the_highest_filled_state_percent": {"Co 3d": 72, "S 3p": 18, "N 2p": 6, "C 2p": 4, "the rest": 1}, "shares_of_the_lowest_empty_state_percent": {"Co 3d": 85, "C 2p": 8, "S 3p": 3, "N 2p": 2, "the rest": 2}, "other_spins_edge_below_the_valence_band_top_eV": 0.49, "other_spins_edge_above_the_conduction_band_bottom_eV": 1.61, "top_and_bottom_have_opposite_spins": false}, "structure": {"cell": {"a": 7.621, "b": 8.344, "c": 9.677, "alpha": 77.61, "beta": 72.36, "gamma": 67.26}, "sites": [["Co", "1a", 0, 0, 0], ["C", "2i", 0.1395, 0.3248, 0.8618], ["C", "2i", 0.168, 0.0296, 0.2464], ["C", "2i", 0.1742, 0.1763, 0.6977], ["C", "2i", 0.2267, 0.4906, 0.4013], ["C", "2i", 0.3408, 0.69, 0.8479], ["C", "2i", 0.3516, 0.3383, 0.4877], ["C", "2i", 0.3507, 0.5466, 0.2577], ["C", "2i", 0.4632, 0.7916, 0.9624], ["N", "2i", 0.082, 0.0702, 0.1543], ["N", "2i", 0.1041, 0.1859, 0.8404], ["N", "2i", 0.2255, 0.4013, 0.741], ["N", "2i", 0.2469, 0.3044, 0.6374], ["N", "2i", 0.2915, 0.8144, 0.9323], ["N", "2i", 0.3865, 0.339, 0.0976], ["N", "2i", 0.4678, 0.4022, 0.1702], ["H", "2i", 0.1076, 0.365, 0.9682], ["H", "2i", 0.1157, 0.4535, 0.3798], ["H", "2i", 0.1529, 0.6038, 0.4633], ["H", "2i", 0.1729, 0.0825, 0.6368], ["H", "2i", 0.2448, 0.6631, 0.8009], ["H", "2i", 0.2571, 0.6481, 0.1938], ["H", "2i", 0.4015, 0.2181, 0.4372], ["H", "2i", 0.4535, 0.5971, 0.2755], ["H", "2i", 0.4806, 0.362, 0.4932], ["H", "2i", 0.4757, 0.8696, 0.0322], ["S", "2i", 0.2912, 0.9674, 0.37]], "relaxed_in": "r²SCAN+rVV10", "starting_structure": "a measured one from the Crystallography Open Database"}, "ground_state": {"method": "r²SCAN+rVV10", "program": "our DFT code", "energy_above_hull_meV_per_atom": 216, "magnetic_order": "ferromagnetic", "kind_of_order_is_decided_in_this_method": false}, "notes_on_the_results": {"notes": ["What a shell has below the lowest energy that is counted, as in the 2s bands of N, O and F, is left out, so its count can be short. That limit may run through a band here, so the marks and centres of H 1s may depend on it.", "The remaining notes are on the crystal's structure and ground state.", "Its volume ends 6% smaller than in the measured structure from which it began. The calculation leaves out thermal and zero-point expansion.", "The magnetic order is undecided, since the lowest states are too close to rank with confidence. The spins lie 7.6 Å or more apart and hardly couple, so they would be paramagnetic at all but the lowest temperatures."]}, "run_times": {"this_property": ["Our DFT code, r²SCAN+rVV10 single point with density of states (53 atoms, 48 k-points, 384-point k-mesh for the density of states, spin-polarised): 7.0 min on 16 vCPUs (AMD EPYC)."]}}